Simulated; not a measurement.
{"formula": "C11H9Cl2NO6", "space_group": "P-1", "property": "relaxed structure and formation energy", "method": {"name": "r²SCAN+rVV10", "program": "dft", "known_error": "On molecular and organic crystals with hydrogen in our tests, none with a Hubbard U, it put 14 formation energies 0.1 eV per atom below their measured enthalpies, and made volumes 5% too small, on average. Its competing phases and elements may have used any of our builds. Put on one zero, their energies agreed within 0.13 meV per atom in nine of ten, but about one magnetic run in fifty ended in another state."}, "notes": ["The hull is built from a list of measured and predicted phases of these elements, in the same method. Most of those were relaxed by a learned potential and then loosely by DFT, which in a few left the potential's cell as it was.", "The formation energy leaves out zero-point energy, which matters with so much hydrogen, and in our tests those of compounds rich in N–H bonds lay 0.06 to 0.19 eV per atom below their measured enthalpies.", "The cohesive energy is relative to free atoms, and not to free molecules.", "An organic compound can lie far above the hull and still keep, since its bonds change only over high barriers.", "The groups are judged by their atoms' distances, and leave out bonds to metals.", "A label such as C1 counts that element's sites, in the structure's order.", "The formation energy is relative to graphite, H₂ molecules, O₂ molecules, N₂ molecules and Cl₂ molecules.", "Our list of phases has no other structure of this formula, so none was compared."], "caution": "Some of these results are doubtful; see the notes after them.", "structure": {"cell": {"a": 7.342, "b": 9.613, "c": 9.844, "alpha": 87.93, "beta": 67.39, "gamma": 66.86}, "sites": [["C", "2i", 0.2257, 0.1883, 0.1043], ["C", "2i", 0.2275, 0.2895, 0.9994], ["C", "2i", 0.2294, 0.0473, 0.0688], ["C", "2i", 0.2363, 0.0103, 0.9322], ["C", "2i", 0.2357, 0.1146, 0.8317], ["C", "2i", 0.2382, 0.5582, 0.6268], ["C", "2i", 0.2431, 0.7171, 0.608], ["C", "2i", 0.2514, 0.476, 0.5059], ["C", "2i", 0.2591, 0.7728, 0.4677], ["C", "2i", 0.264, 0.5336, 0.3716], ["C", "2i", 0.264, 0.6892, 0.3566], ["H", "2i", 0.2276, 0.4005, 0.0154], ["H", "2i", 0.2282, 0.9685, 0.1504], ["H", "2i", 0.2319, 0.3292, 0.7955], ["H", "2i", 0.2377, 0.3144, 0.2489], ["H", "2i", 0.2401, 0.0933, 0.7234], ["H", "2i", 0.2421, 0.9013, 0.9019], ["H", "2i", 0.2438, 0.6305, 0.9048], ["H", "2i", 0.2695, 0.6704, 0.1594], ["H", "2i", 0.4632, 0.5873, 0.9099], ["O", "2i", 0.2196, 0.2184, 0.2368], ["O", "2i", 0.2252, 0.5124, 0.7489], ["O", "2i", 0.2326, 0.788, 0.7132], ["O", "2i", 0.27, 0.7412, 0.2302], ["O", "2i", 0.2758, 0.4665, 0.2591], ["O", "2i", 0.3115, 0.6177, 0.975], ["N", "2i", 0.2315, 0.2489, 0.8687], ["Cl", "2i", 0.249, 0.2972, 0.5238], ["Cl", "2i", 0.2672, 0.9485, 0.4435]], "relaxed_in": "r²SCAN+rVV10", "before_relaxation": {"source": "a measured one from the Crystallography Open Database", "space_group": "P-1", "cell": {"a": 7.489, "b": 9.665, "c": 9.931, "alpha": 88.13, "beta": 68.4, "gamma": 67.98}, "sites": [["C", "2i", 0.2279, 0.1898, 0.1018], ["C", "2i", 0.2293, 0.2912, 0.9996], ["C", "2i", 0.2317, 0.0503, 0.066], ["C", "2i", 0.2383, 0.015, 0.9302], ["C", "2i", 0.2382, 0.1195, 0.8317], ["C", "2i", 0.2388, 0.5587, 0.6259], ["C", "2i", 0.2419, 0.7169, 0.6086], ["C", "2i", 0.2509, 0.4784, 0.5058], ["C", "2i", 0.257, 0.7746, 0.469], ["C", "2i", 0.2615, 0.5371, 0.3735], ["C", "2i", 0.2618, 0.6922, 0.3593], ["H", "2i", 0.2272, 0.387, 0.0215], ["H", "2i", 0.2297, 0.9797, 0.1348], ["H", "2i", 0.231, 0.328, 0.812], ["H", "2i", 0.239, 0.301, 0.235], ["H", "2i", 0.2413, 0.097, 0.7383], ["H", "2i", 0.2428, 0.9195, 0.9046], ["H", "2i", 0.259, 0.633, 0.916], ["H", "2i", 0.262, 0.69, 0.182], ["H", "2i", 0.441, 0.594, 0.919], ["O", "2i", 0.2211, 0.2189, 0.2348], ["O", "2i", 0.2272, 0.5121, 0.7467], ["O", "2i", 0.2326, 0.7869, 0.7121], ["O", "2i", 0.2688, 0.7446, 0.2326], ["O", "2i", 0.272, 0.4719, 0.2618], ["O", "2i", 0.314, 0.6235, 0.973], ["N", "2i", 0.2338, 0.2523, 0.8693], ["Cl", "2i", 0.2498, 0.3001, 0.5224], ["Cl", "2i", 0.2649, 0.9494, 0.4471]]}}, "values": {"formation_energy_eV_per_atom": -0.45, "energy_above_hull_meV_per_atom": 262, "cohesive_energy_eV_per_atom": 4.94, "band_gap_eV": 1.54, "gap_is_direct": false, "least_direct_gap_eV": 1.56, "density_g_per_cm3": 1.83, "volume_Å3_per_atom": 10.07, "magnetic_order": "none", "covalent_groups_of_non_metals_per_formula_unit": {"C5H6NO": 1, "C6HCl2O4": 1, "H2O": 1}, "dimensions_of_bonding": 0, "is_polar": false, "nearest_neighbours_Å": {"H–O": 0.97, "H–N": 1.04, "C–H": 1.08, "C–O": 1.22, "C–C": 1.36, "C–Cl": 1.72}, "neighbours": {"C1, C6, C7, C10 and C11": "1 O at 1.22 to 1.33 Å and 2 C at 1.36 to 1.54 Å", "C2 and C5": "1 H at 1.08 Å, 1 N at 1.34 Å and 1 C at 1.38 to 1.39 Å (N–C–C 119°)", "C3 and C4": "1 H at 1.08 Å and 2 C at 1.38 to 1.40 Å (C–C–C 120°)", "C8 and C9": "2 C at 1.36 to 1.44 Å (121 to 123° apart) and 1 Cl at 1.72 to 1.73 Å", "H1, H2, H5 and H6": "1 C at 1.08 Å", "H3": "1 N at 1.04 Å, facing 1 O at 1.79 Å (N–H···O 151°)", "H4": "1 O at 1.00 Å, facing 1 O at 1.61 Å (O–H···O 177°)", "H7": "1 O at 0.97 Å, facing 1 O at 2.02 Å (O–H···O 142°)", "H8 and H9": "1 O at 0.97 to 0.99 Å, facing 1 O at 1.78 to 1.88 Å (O–H···O 148 to 163°)", "O1 and O4": "1 H at 0.99 to 1.00 Å and 1 C at 1.32 to 1.33 Å", "O2, O3 and O5": "1 C at 1.22 to 1.26 Å", "O6": "2 H at 0.97 Å (102° apart)", "N": "1 H at 1.04 Å and 2 C at 1.34 Å (C–N–C 124°)", "Cl1 and Cl2": "1 C at 1.72 to 1.73 Å"}, "lowest_mixture_of_other_formulas": [{"formula": "C", "share_of_atoms": 0.31}, {"formula": "CO2", "space_group": "Pa-3", "share_of_atoms": 0.207, "formation_energy_eV_per_atom": -1.384, "structure_is_from": "the Materials Project"}, {"formula": "NH4Cl", "space_group": "P-43m", "share_of_atoms": 0.207, "formation_energy_eV_per_atom": -0.706, "structure_is_from": "the Materials Project"}, {"formula": "(H3O)Cl·2H2O", "space_group": "Cc", "share_of_atoms": 0.19, "formation_energy_eV_per_atom": -1.036, "structure_is_from": "the Materials Project"}, {"formula": "(H3O)Cl", "space_group": "R3m", "share_of_atoms": 0.086, "formation_energy_eV_per_atom": -0.969, "structure_is_from": "the Materials Project"}], "energy_above_that_mixture_meV_per_atom": 262}, "measured": ["Measured at 180 K: a = 7.489 Å, b = 9.665 Å, c = 9.931 Å, α = 88.13°, β = 68.40° and γ = 67.98° (Gotoh and Ishida, Acta Crystallographica E, 2009; COD 2224460). The relaxed volume is 5.0% smaller. In the measured cell, the relaxed fractional coordinates put every atom but H within 0.07 Å of its measured place, and every H within 0.28 Å. A measured place of H is often rough, above all where it was found with X-rays, which hardly see H and put it too near the atom that it is bonded to."], "notes_on_the_results": {"notes": ["DFT reaches this structure both by itself and after a learned potential has taken the relaxation's first steps. No distortion of lower symmetry was looked for, except any that an order of spins or orbitals brings, so the crystal may be unstable against one.", "The strongest bonds, judged by their lengths, form separate C₅H₆ON, C₆HO₄Cl₂ and H₂O groups, and the shortest contact between those is H–O at 1.61 Å. Between atoms other than H it is O–O at 2.60 Å.", "No moments survive from a start with parallel spins.", "The band gap is indirect, from the zone-boundary point k = (0.5, 0, 0) to a point near k = (0.17, −0.33, 0.33). The least direct gap lies at the zone-boundary point k = (0.5, 0, 0.5). Here k is in the reciprocal axes of the conventional cell.", "In our tests on crystals of molecules, so narrow a gap in r²SCAN+rVV10 was typically 25 to 40% narrower than HSE06's, which may itself be too narrow."]}, "run_times": {"relaxation_and_ground_state": ["The learned potential PET-MAD, first guess at the structure, which DFT may not use (58 atoms): 46 s on 4 vCPUs (AMD EPYC).", "r²SCAN+rVV10 single point, 2 runs (58 atoms, 18 k-points, spin-polarised): 20 to 23 s each on 16 vCPUs (Intel Xeon).", "r²SCAN+rVV10 relaxation, 5 runs (58 atoms): from 18 s (18 k-points, 2 steps) to 56 s (18 k-points, 15 steps) on 16 vCPUs, summing to 2.8 min.", "r²SCAN+rVV10 single point with band energies, 2 runs (58 atoms, 18 k-points): 34 s (bands at 53 k-points) and 58 s (bands at 90 k-points) on 16 vCPUs (Intel Xeon).", "Together these used 83 vCPU-minutes."]}}